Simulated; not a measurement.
{"formula": "Ba3AlO5", "space_group": "I4/mcm", "property": "surface energy and work function", "of": {"face": "(0 0 1)", "terminations": ["Ba2O, with 2 O at 1.81 Å beneath it as cut", "2 O, with BaAl at 1.11 Å beneath it as cut"]}, "method": {"name": "r²SCAN on a slab", "program": "dft", "known_error": "In our r²SCAN tests on four faces of Fe and Ni, work functions were 0.25 to 1.0 eV too low, and Fe's mean surface energy matched measurement; other magnets' are untested."}, "notes": ["The slab was started in the crystal's magnetic order, and no other was tried at the face.", "The surface stress is rough: in our test on one face of a metal, it went from 0.8 to 1.9 N/m with the mesh and the thickness.", "The moments are sizes, for each element's outermost atoms, however deep those lie. Each is within a sphere whose radius is about 0.4 of its atom's shortest bond, so a change in that bond at the face changes the value by that alone.", "The cut breaks 26.8 Ba–O (2.64 to 2.92 Å) bonds per nm², for the two new faces together.", "The slab's two sides differ, so its energy and stress are their means, and any pair of numbers is in the order of the terminations.", "The slab is bare and stoichiometric. A learned potential (PET-OMat) chose its cut and starting positions, from which r²SCAN relaxed it, with its middle held. A reconstruction may have been missed, and no other thickness was tried.", "The remaining notes are on the crystal's structure and ground state.", "Without a U, r²SCAN can turn an insulating oxide or halide with moments into a metal.", "r²SCAN can give a metal moments that are too large, or that the real one lacks, and can choose the wrong order."], "caution": "Some of these results are doubtful; see the notes after them.", "values": {"mean_surface_energy_J_per_m2": 1.11, "work_function_eV": [1.21, 6.01], "mean_tensile_surface_stress_averaged_over_directions_N_per_m": 0.2, "outer_atoms_move_out_from_slab_middle_A": [{"Ba": -0.19, "O": 0.2}, {"O": -0.29}], "moment_within_spheres_of_topmost_atoms_μB": [{"O": 0.0}, {"O": 0.51}], "their_moment_within_spheres_in_the_crystal_μB": [{"O": 0.43}, {"O": 0.13}]}, "structure": {"cell": {"a": 7.23, "c": 11.661}, "sites": [["Ba", "4a", 0, 0, 0.25], ["Ba", "8h", 0.1769, 0.6769, 0], ["Al", "4b", 0, 0.5, 0.25], ["O", "4c", 0, 0, 0], ["O", "16l", 0.1345, 0.6345, 0.3449]], "relaxed_in": "r²SCAN", "starting_structure": "a calculated one from the Alexandria database", "slab": {"atoms": 36, "thickness_A": 11.7, "surface_cell": {"a": 7.23, "b": 7.23, "gamma": 90.0}}}, "ground_state": {"method": "r²SCAN", "program": "dft", "energy_above_hull_meV_per_atom": 55, "magnetic_order": "ferromagnetic"}, "notes_on_the_results": {"notes": ["A work function as low as this is doubtful, and the real one is probably higher.", "Another cut of this face gives 1.09 J/m²."]}, "run_times": {"this_property": ["The learned potential PET-OMat, first guess at the structure, which DFT may not use (18 atoms): 10 s on 4 vCPUs (AMD EPYC).", "The learned potential PET-OMat, screening and relaxations of candidate slabs, 3 runs (at most 96 atoms): from 59 s (1 face) to 9.9 min (13 faces) on 16 vCPUs (AMD EPYC), summing to 12 min.", "r²SCAN relaxation in a fixed cell, 5 runs (25 k-points, spin-polarised, cell with vacuum): from 34 s (36 atoms, 5 steps) to 3.9 min (36 atoms, 8 steps) on 16 vCPUs (AMD EPYC), summing to 11 min.", "r²SCAN single point, 8 runs (spin-polarised): from 49 s (18 atoms, 637 k-points) to 5.7 min (36 atoms, 56 k-points, cell with vacuum) on 16 vCPUs (AMD EPYC), summing to 17 min.", "Together these used 11 vCPU-hours.", "These runs were for 5 cuts of its faces together."]}}